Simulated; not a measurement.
{"formula": "La3AlC3", "space_group": "Pmma", "property": "plasma frequency and Fermi velocity", "method": {"name": "r²SCAN+rVV10", "program": "The DFT code and BoltzTraP2 26.3.1", "known_error": "In our tests on 28 metals, its plasma frequencies missed the measured ones by 13% in the median and were mostly too high, most of all in the magnets Fe and FeSn, at 1.7 and 2.6 times the measured."}, "notes": ["BoltzTraP2 interpolated the bands from 315 irreducible k-points. The sums over the Fermi surface are at 300 K, without spin–orbit coupling. The plasma frequency is Drude's, unscreened. All electrons are taken to have one mean free path λ, which isn't calculated. Correlations that make electrons heavier are left out."], "structure": {"cell": {"a": 7.641, "b": 3.836, "c": 10.374}, "sites": [["La", "2e", 0.25, 0, 0.0384], ["La", "4j", 0.0097, 0.5, 0.307], ["Al", "2e", 0.25, 0, 0.4854], ["C", "2e", 0.25, 0, 0.2909], ["C", "4j", 0.0058, 0.5, 0.9371]], "relaxed_in": "r²SCAN+rVV10", "starting_structure": "a calculated one, made by putting other elements into a structure from the Materials Project or the Crystallography Open Database and relaxing it with the learned potential PET-OMat"}, "values": {"plasma_frequency_eV": 2.62, "rms_fermi_velocity_1e5_m_per_s": 3.39, "resistivity_times_mean_free_path_1e-16_ohm_m2": 26.9, "lowest_plasma_frequency_eV": 1.82, "highest_plasma_frequency_eV": 2.98, "resistivity_times_mean_free_path_along_best_axis_1e-16_ohm_m2": 20.8, "resistivity_times_mean_free_path_along_worst_axis_1e-16_ohm_m2": 58.0}, "ground_state": {"method": "r²SCAN+rVV10", "program": "dft", "energy_above_hull_meV_per_atom": 0, "magnetic_order": "none"}, "notes_on_the_results": {"notes": ["The plasma frequency is 2.98 eV along a, 2.90 along b and 1.82 along c, with a root mean square of 2.62. On their own k-mesh, these sums have 0.50 states per eV and atom at the Fermi level.", "The resistivity times λ is 20.8 × 10⁻¹⁶ Ω m² along b, 21.6 along a and 58.0 along c, with a harmonic mean of 26.9."]}, "run_times": {"this_property": ["r²SCAN+rVV10 single point with band energies, 5 runs (14 atoms, 144 k-points): from 14 s (bands at 132 k-points) to 26 s (bands at 320 k-points) on 16 vCPUs (AMD EPYC), summing to 98 s.", "BoltzTraP2, band interpolation and Boltzmann transport, 3 runs (14 atoms, 7 bands): from 2 s (60 irreducible k-points) to 3 s (315 irreducible k-points) on 4 vCPUs (Intel Xeon), summing to 7 s.", "Together these used 27 vCPU-minutes."]}}